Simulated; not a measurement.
{"step": "Ru(CH2CHCHCH2)(PhEt)* → Ru(CH2CHCHCH2)* + PhEt*", "covered_by": "PhEt*, 2 in the cell, or 1.2 a nm²", "abbreviations": {"PhEt": "ethylbenzene, C8H10"}, "face": "Ru(10-15)", "about": "Part of a network of reactions for the thermal atomic layer deposition of Ru on itself. The slab was cut from the crystal at rev-vdW-DF2's lattice (a = 2.711, c = 4.276 Å), and is 7.2 Å thick, with its lowest 50% of atoms held. It has narrow (0001) terraces, between steps of both close-packed sorts. In rev-vdW-DF2's tests of this slab with Cl, CO and an adatom, a finer k-mesh than the energies' moved an energy of adsorption by up to 0.01 eV (0.6%), a wider cell (where the site was the same) by 0.01 eV (0.6%), and more held layers by 0.13 eV (7.0%), where the percentages are of those energies' mean size.", "method": "Plane-wave PAW DFT in our DFT code. rev-vdW-DF2 made the structures and vibrations, from starts that learned potentials proposed, and r²SCAN+rVV10, optB88-vdW and RPBE are single points on those structures. optB88-vdW is close kin to rev-vdW-DF2, so their agreement shows little. RPBE has no dispersion, so it binds large fragments too weakly, to the slab and to each other. A star marks what is adsorbed. Energies are electronic, with no zero-point energy unless they say so. PET-MAD ran with D3 dispersion. The slab is Ru100, with its lowest 50 atoms held, in a cell of 1.69 nm² by 25 Å, with a dipole correction. Its k-mesh is 2×2 shifted for structures and 2×2 shifted for energies, which are extrapolated from a Gaussian smearing of 0.2 eV. Each energy had a search for lower electronic states. rev-vdW-DF2's also tested for a magnet, and the other methods have spin only where it found one. In a bond or a structure the slab's atoms are marked (s) and the layer's (l), and z is from the slab's highest atom under the layer alone. Atoms count as bonded within 1.22 times the sum of their covalent radii plus 0.1 Å, and hollows of different stacking aren't told apart. Wavenumbers are with the slab held still, so by the reduced mass the stretch of a bond to one of its atoms is too low, by up to about half where that atom is much the lighter. The layer is held still too, so the stretch of a heavy atom's bond to one of its light atoms can be several times too low. The layer's copies are spectators, and whatever the equation names is added to them. Every structure has that same count, which stay whole on the slab but are arranged anew, and its energy is taken against the layer alone, as its own search arranged it, which needn't be the lowest way. What is added can squeeze the spectators into the rest of a small cell, which can cost more than on a wide face at this coverage. Only a metal atom that is added, bare or in a complex, may bond to spectators, and not if one of its ligands is their like. Any other bond to one counts as another species, and so as another step. Whether such a layer would form, or last at a process's temperature, isn't tested here. Each reactant and product is at its lowest found, in a cell of its own with the whole layer. But Ru(CH2CHCHCH2)(PhEt)* was sought by landing the free molecule, so a lower form may lie behind a barrier. A path may pass through such a form, and the values still count from the given one.", "the_layer_alone_in_rev-vdW-DF2": {"copies_by_their_bonds": {"C to 1 Ru (×5)": 2}}, "search": "The learned potential PET-MAD began 64 scans, tried tops in 144 further arrangements of the spectators, and refined the lowest. DFT tried 1 of its lowest paths, and a lower one may exist. Moves between sites, of the spectators too, are taken to be faster than the step.", "known_errors": ["Against 15 barriers of small molecules on Ru, Rh, Ir and NiAl, derived from measurements (three are those of functionals that match molecular beams, one of them RPBE), the mean absolute error was 0.41 eV (46% of the mean size) in rev-vdW-DF2, 0.50 (55%) in r²SCAN+rVV10, 0.35 (39%) in optB88-vdW and 0.16 (18%) in RPBE. On average rev-vdW-DF2 put the 7 from the gas 0.56 eV (77%) too low, the 5 splittings on the surface 0.29 eV (31%) too low and the 3 recombinations 0.28 eV (22%) too high. In rev-vdW-DF2, 29 differences between them of over 0.2 eV (0.87 on average) were 58% off, and 86% had the right sign. So rev-vdW-DF2 missed our pass mark (0.2 eV and 25%, with differences under 50% off and 85% right in sign). RPBE met it. Trends between faces are barely tested. No measured case had a halogen, a precursor or a large ligand, or was on Mo or a silicide.", "In all 26 whole reactions that were checked against tabulated enthalpies (of metal halides, carbonyls and RuO₄), all four methods put the way from the gaseous precursor to the film too far uphill, by a mean 1.6 to 1.9 eV a molecule (47% to 57% of the mean size). Their spread doesn't show this error, and how it's shared among the steps is unknown.", "That check is of clean faces. Among spectators only two values were checked, water's binding among O on Ru and CO's barrier to burning among O on Rh (with 0.44 of a layer, against the measured 0.5), and the mean absolute error was 0.18 eV (20% of the mean size) in rev-vdW-DF2, 0.33 (37%) in r²SCAN+rVV10, 0.18 (21%) in optB88-vdW and 0.27 (30%) in RPBE. These are too few for a pass.", "A lower arrangement may exist. A fragment that is no step's reactant has seldom had such a start.", "Of 161 random states and tops on covered faces, a search twice as long from another seed found one lower by over 0.1 eV for 29 (18%), by 1.12 eV at most, and only a higher one for 25. It found one for 1 of the 2 that had none.", "In 14 random cases with no spin in the narrower cells, VASP's r²SCAN+rVV10 gave the saddles' heights over their two ends within 0.008 eV of this program's on average (1.0% of their mean size), and 0.04 eV at worst."], "outcome": "The top is a saddle that was converged on DFT's forces, with a negative curvature along its mode. DFT relaxations from its two sides gave the structures before and after it. Those could stop at 0.05 eV/Å, so either may be a shelf and no true minimum.", "top_above_the_reactants_eV": {"covered": {"rev-vdW-DF2": 0.96, "r²SCAN+rVV10": 1.08, "optB88-vdW": 0.7, "RPBE": 0.88, "range": "0.38 eV, 42% of their mean size (0.38 eV without RPBE)"}}, "top_above_the_free_molecule_eV": {"covered": {"rev-vdW-DF2": -4.01, "r²SCAN+rVV10": -4.38, "optB88-vdW": -4.16, "RPBE": -0.74, "range": "3.64 eV, 110% of their mean size (0.37 eV without RPBE)", "signs": "agree"}, "clean": {"rev-vdW-DF2": -4.9, "r²SCAN+rVV10": -5.38, "optB88-vdW": -4.8, "RPBE": -2.02}}, "rise_of_the_top_from_the_clean_face_eV": {"rev-vdW-DF2": 0.89, "r²SCAN+rVV10": 0.99, "optB88-vdW": 0.64, "RPBE": 1.29, "range": "0.65 eV, 68% of their mean size (0.35 eV without RPBE)", "signs": "agree"}, "entrance": "PET-MAD pressed the molecule through the layer onto the slab and lifted it off in several ways, and DFT relaxed only the highest point of the lowest one or two, with the height of its centre held and springs that keep its bonds from stretching far, which can raise it. A point whose layer then moved by over 0.8 Å is passed over, so the easiest way in may be lower. It lay 5.2 Å from the slab, and at -0.34 eV against the free molecule in rev-vdW-DF2. So no clear barrier over the gas was seen, but the potential may hide one further in. The layer moved by up to 0.5 Å in that relaxation, so a point further in may lie higher.", "rates": {"about": "By transition-state theory, at kT/h over the highest in free energy of the top and the two sides, with no tunnelling, diffusion or count of equivalent paths. Where two fragments meet, a constant is per site, and is to be multiplied by both coverages. The adsorbate's atoms vibrate harmonically on a rigid slab, with imaginary modes and those under 50 cm⁻¹ raised to that, which understates the entropy of what is loosely bound. They leave out the layer's own vibrations and the entropy of its arrangements. The products apart have no energy here, so no rise to them is counted.", "°C": [200, 300, 400], "forward": {"rev-vdW-DF2_zero_point_change_to_the_top_eV": 0.06, "rev-vdW-DF2_prefactor_over_the_top_at_300_°C_per_s": "4.5e+12", "log10_rate_constant_per_s": {"rev-vdW-DF2": [1.8, 3.7, 5.0], "r²SCAN+rVV10": [0.5, 2.6, 4.1], "optB88-vdW": [4.5, 6.0, 7.0], "RPBE": [2.7, 4.4, 5.7], "range": [4.0, 3.4, 2.9], "range_without_RPBE": [4.0, 3.4, 2.9]}}, "from_the_gas": {"about": "Of an ideal gas that is trapped at every collision, and then either leaves or takes this step, on 15 sites a nm². It assumes a free way to where the path begins, which may be a ready hole in the layer, so the real chance may be orders of magnitude lower.", "collisions_per_site_and_s_at_10_Pa": [5000.0, 4500.0, 4200.0], "log10_chance_per_collision_if_the_way_in_is_free": {"rev-vdW-DF2": [0.0, 0.0, 0.0], "r²SCAN+rVV10": [0.0, 0.0, 0.0], "optB88-vdW": [0.0, 0.0, 0.0], "RPBE": [0.0, -0.1, -0.4], "range": [0.0, 0.1, 0.4], "range_without_RPBE": [0.0, 0.0, 0.0]}}}, "in_rev-vdW-DF2": {"apart": {"Ru(CH2CHCHCH2)(PhEt)*": "Ru to 5 Ru; C to 1 Ru (×7); C to 2 Ru"}, "along_the_path": {"before": {"eV_against_the_top_on_the_structures_mesh": -0.05, "parting_Ru1–C26_Å": 2.19, "bonded": "Ru to 5 Ru; C to 1 Ru (×5); C to 2 Ru"}, "top": {"eV_against_the_top_on_the_structures_mesh": 0.0, "parting_Ru1–C26_Å": 2.27, "bonded": "Ru to 5 Ru; C to 1 Ru (×4); C to 2 Ru (×2)"}, "after": {"eV_against_the_top_on_the_structures_mesh": -0.28, "parting_Ru1–C26_Å": 2.95, "bonded": "Ru to 5 Ru; C to 1 Ru (×7)"}}, "at_the_top": {"bonds_to_the_slab_Å": {"Ru1–Ru(s)": [2.57, 2.59, 2.62, 2.67, 2.71], "C2–Ru(s)": [2.11], "C5–Ru(s)": [2.35, 2.53], "C7–Ru(s)": [2.33], "C20–Ru(s)": [2.18], "C22–Ru(s)": [2.4, 2.51], "C24–Ru(s)": [2.21]}, "own_bonds_Å": {"C2–C5": 1.44, "C5–C7": 1.46, "Ru1–C9": 2.15, "C7–C9": 1.46, "C12–C16": 1.52, "C16–C19": 1.5, "C19–C20": 1.44, "C20–C22": 1.44, "C22–C24": 1.44, "Ru1–C26": 2.27, "C24–C26": 1.46, "C19–C28": 1.38, "C26–C28": 1.44}, "bader_charge_e": -0.65, "bader_charges_e": {"Ru1": 0.25, "C2": -0.17, "C5": -0.13, "C7": -0.13, "C9": -0.15, "C12": 0.02, "C16": 0.03, "C19": -0.0, "C20": -0.13, "C22": -0.12, "C24": -0.11, "C26": -0.11, "C28": -0.04}, "work_function_eV": {"the_layer_alone": 3.91, "with_it": 3.73}, "wavenumbers_cm-1": "32 64 77 83 96 117 124 137 151 157 185 208 247 250 265 274 306 344 354 399 418 459 471 487 520 557 566 627 630 656 707 723 755 774 801 813 833 845 860 873 882 896 901 957 975 997 1011 1042 1051 1066 1117 1132 1138 1172 1218 1220 1261 1310 1322 1345 1347 1354 1364 1372 1379 1411 1416 1418 1433 1438 1498 2625 2883 2930 2939 2969 2999 3006 3009 3013 3019 3032 3039 3055 3056 3062 3079", "to_the_nearest_spectators_Å": ["C16–H(l) 2.52", "Ru1–H(l) 2.60"], "structure_Å": "Ru1 0.00 0.00 0.69; C2 3.15 -3.22 1.78; H3 2.21 -3.77 1.73; H4 3.93 -3.73 2.35; C5 3.10 -1.79 1.92; H6 3.98 -1.30 2.34; C7 1.88 -1.01 2.09; H8 2.04 -0.14 2.73; C9 0.53 -1.55 2.08; H10 -0.05 -1.41 3.00; H11 0.43 -2.57 1.67; C12 -3.01 5.27 2.88; H13 -2.64 5.94 2.08; H14 -4.05 5.56 3.09; H15 -2.42 5.45 3.79; C16 -2.92 3.82 2.42; H17 -3.39 3.74 1.41; H18 -3.50 3.16 3.09; C19 -1.53 3.27 2.31; C20 -0.43 4.15 2.01; H21 -0.52 5.20 2.33; C22 0.90 3.61 1.92; H23 1.75 4.28 2.07; C24 1.13 2.20 2.13; H25 2.13 1.91 2.47; C26 0.01 1.33 2.52; H27 0.21 0.59 3.30; C28 -1.29 1.93 2.55; H29 -2.13 1.32 2.90; Ru(s) -0.75 1.11 -1.51; Ru(s) 0.58 -1.38 -1.52; Ru(s) -2.00 -1.18 -0.71; Ru(s) 1.28 2.13 -0.07; Ru(s) 2.49 -0.32 -0.05; Ru(s) 3.89 -2.65 -0.12; Ru(s) -0.02 4.51 -0.11; H(l) -5.44 3.72 2.37; H(l) -2.11 -0.65 2.05"}}, "doubts": ["Some of these results are doubtful; see the notes after them."], "notes_on_the_results": {"doubts": ["Ru(CH2CHCHCH2)(PhEt)* has a ring that lies on the surface, and holds its Ru by only one carbon, so it's well on the way to splitting.", "Ru(CH2CHCHCH2)(PhEt)* on the clean face has a ring that lies on the slab, and holds its Ru by only one carbon, so it's well on the way to splitting.", "On a rigid slab the saddle has no imaginary mode, so its lowest one is left out of the rates."]}, "run_times": ["a search for a fragment's layers with the learned potential PET-MAD (190 atoms): 4,506 s on 16 vCPUs (AMD EPYC).", "anneals by molecular dynamics, and relaxations with a learned potential, and not DFT (136 atoms): 120 s on one shared H100.", "relaxations with a learned potential, and not DFT (136 atoms): 1 s on one shared H100.", "rev-vdW-DF2 relaxation of a slab in our DFT code, 4 runs (136 atoms): 433 to 1,230 s each on 16 vCPUs (AMD EPYC).", "rev-vdW-DF2 single point on a slab in our DFT code, with a search for lower electronic states, 4 runs (136 to 165 atoms): 95 to 757 s each on 16 vCPUs (AMD EPYC, Intel Xeon).", "a search for a fragment's poses with the learned potential PET-MAD (129 atoms): 3,362 s on 16 vCPUs (Intel Xeon).", "a search for a step's saddles with the learned potential PET-MAD, 2 runs (129 to 165 atoms): 2,971 to 7,985 s each on 16 vCPUs (AMD EPYC, Intel Xeon).", "a search for a fragment's poses among spectators with the learned potential PET-MAD (165 atoms): 4,113 s on 16 vCPUs (Intel Xeon).", "rev-vdW-DF2 search for a saddle and its ends in our DFT code, with the learned potential PET-MAD choosing the steps (165 atoms): 1,807 s on 16 vCPUs (AMD EPYC).", "r²SCAN+rVV10 single point on a slab in our DFT code, with a search for lower electronic states, 2 runs (136 to 165 atoms): 467 to 588 s each on 16 vCPUs (Intel Xeon).", "optB88-vdW single point on a slab in our DFT code, with a search for lower electronic states, 2 runs (136 to 165 atoms): 86 to 128 s each on 16 vCPUs (AMD EPYC, Intel Xeon).", "RPBE single point on a slab in our DFT code, with a search for lower electronic states, 2 runs (136 to 165 atoms): 65 to 168 s each on 16 vCPUs (Intel Xeon).", "rev-vdW-DF2 force constants of an adsorbate by finite differences in our DFT code, 5 runs (165 atoms): 1,365 to 5,424 s each on 16 vCPUs (AMD EPYC, Intel Xeon)."]}